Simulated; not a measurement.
{"formula": "Ti5Sn2P2", "space_group": "Cmce", "property": "Bader charges", "method": {"name": "r²SCAN, with Bader's analysis of the density", "program": "our DFT code", "known_error": "In our tests on over 100 crystals, our DFT code's and VASP's mean charges of an element differed by 0.01 e in the median, and by about 0.3 e at most, in perchlorates, where our DFT code's match a calculation with all the electrons."}, "notes": ["Sites are numbered by element in the order of the structure's list, and are given only where an element's atoms differ by 0.05 e or more.", "A Bader charge is not an oxidation state: in a salt it's usually smaller, and in an alloy it also counts how the atoms share the space.", "Our own script averages the atoms' charges, and gives any maximum of the density on a bond between two like atoms of a non-metal or metalloid to those atoms.", "Electrons between the atoms, as in an electride, count as an atom's unless the density has a maximum there.", "The values leave out spin–orbit coupling.", "The remaining notes are on the crystal's structure and ground state.", "r²SCAN puts grey tin, the reference for Sn, about 0.1 eV per atom too far below white tin, the metal (against the real difference in Mehl et al., arXiv:2010.07168). So a metal's formation energy can be about 0.1 eV too high for each Sn atom, as our fit to measured intermetallics also finds, with a wide scatter. That changes its energy above the hull only where elemental Sn is a competing phase."], "values": {"mean_charges_e": {"Ti": 1.21, "Sn": -1.2, "P": -1.83}, "charges_of_unlike_sites_e": {"Ti1": 1.11, "Ti2": 1.24}, "mean_basin_volumes_Å3": {"Ti": 11.2, "Sn": 29.3, "P": 19.8}}, "structure": {"cell": {"a": 13.455, "b": 6.829, "c": 6.703}, "sites": [["Ti", "4a", 0, 0, 0], ["Ti", "16g", 0.1116, 0.159, 0.3355], ["Sn", "8d", 0.2152, 0, 0], ["P", "8f", 0, 0.1346, 0.6335]], "relaxed_in": "r²SCAN", "starting_structure": "a calculated one from the Alexandria database"}, "ground_state": {"method": "r²SCAN", "program": "our DFT code", "energy_above_hull_meV_per_atom": 55, "magnetic_order": "none"}, "run_times": {"this_property": ["Our DFT code, r²SCAN single point with Bader charges (18 atoms, 288 k-points): 17 s on 16 vCPUs (AMD EPYC)."]}}